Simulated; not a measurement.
{"formula": "DyMnGe", "space_group": "Pnma", "property": "orbital make-up of the electronic states", "method": {"name": "r²SCAN, with Löwdin's projections of the states", "program": "our DFT code", "known_error": "In our tests on 61 crystals, our DFT code and VASP agreed within 0.05 eV on a centre and 1 point on a share nine times in ten, but another choice of orbitals often changes a share by 10 to 60% of itself, and typically moves a centre by 0.1 eV, or by 0.3 for an early metal's d and 0.7 for a metal's p."}, "notes": ["Our DFT code projects the states on free atoms' orbitals, made orthogonal by Löwdin's method, and our own script averages over energy, so counts and shares are approximate.", "A shell's centre is the mean energy of the middle 80% of its filled states, over all its element's atoms, and its marks are the means around their 10% and 90% points. Its count includes its share of the bonds, so a formally empty shell has one too.", "Energies are from the Fermi level, and states are counted down to −12 eV, or −17 for Dy 5d, Ge 4s and Ge 4p. A shell may have gaps between its marks, so its centre is a mean and needn't be a level. Weight in a distant band can pull a mark far out, and the centre too.", "Densities of states are of both spins, and are converged to about 5%, except beside narrow peaks and in dips. Those at the Fermi level are averaged over about 0.1 eV, so beside a steep edge they take in its tail.", "The rest of the states lies in shells that aren't named, such as most elements' outer s, or in no orbital, as between the atoms. Most metals' empty p shells aren't projected on, so their neighbours' counts and shares take in part of that weight.", "The d shell of Dy is wide enough to take in part of the neighbours' states, so its weight in the filled states and at the Fermi level can be too high.", "The remaining notes are on the crystal's structure and ground state.", "Dy is calculated as trivalent, with its 4f electrons held in the core, so their moment and levels are left out. Its PAW file is pslibrary's, regenerated with an added f projector that was set by agreement with VASP.", "A non-collinear magnetic order, of which none was calculated, may be lower.", "r²SCAN can give a metal moments that are too large, or that the real one lacks, and can choose the wrong order.", "r²SCAN's large moments on Mn made several metals' volumes over 5% too large in our tests."], "structure": {"cell": {"a": 7.032, "b": 4.143, "c": 8.13}, "sites": [["Dy", "4c", 0.0222, 0.25, 0.1817], ["Mn", "4c", 0.1428, 0.25, 0.5614], ["Ge", "4c", 0.2737, 0.25, 0.8818]], "relaxed_in": "r²SCAN", "starting_structure": "a measured one from the Crystallography Open Database"}, "values": {"filled_shells": {"Dy 5d": {"electrons_per_atom": 2.3, "centre_eV": -2.25, "lower_mark_eV": -7.0, "upper_mark_eV": -0.2}, "Mn 3d": {"electrons_per_atom": 5.5, "centre_eV": -3.17, "lower_mark_eV": -4.2, "upper_mark_eV": -1.2}, "Ge 4s": {"electrons_per_atom": 1.4, "centre_eV": -9.0, "lower_mark_eV": -9.7, "upper_mark_eV": -6.1}, "Ge 4p": {"electrons_per_atom": 3.4, "centre_eV": -2.73, "lower_mark_eV": -4.7, "upper_mark_eV": -1.1}}, "states_at_the_fermi_level_per_eV_per_atom": 0.84, "mean_states_per_eV_per_atom_in_ranges_from_the_fermi_level": {"−1.5 to 0 eV": 0.53, "−0.3 to 0 eV": 0.76, "0 to 0.3 eV": 0.58, "0 to 1.5 eV": 0.67}, "shares_at_the_fermi_level_percent": {"Dy 5d": 47, "Mn 3d": 35, "Ge 4p": 7, "Ge 4s": 1, "the rest": 11}, "states_at_the_fermi_level_per_eV_per_atom_of_its_element": {"Dy 5d": 1.17, "Mn 3d": 0.89, "Ge 4s": 0.013, "Ge 4p": 0.17}}, "ground_state": {"method": "r²SCAN", "program": "our DFT code", "energy_above_hull_meV_per_atom": 0, "magnetic_order_without_4f_moments": "antiferromagnetic"}, "notes_on_the_results": {"notes": ["Within 1.5 eV of the Fermi level the density of states, per eV and atom and averaged over about 0.1 eV, is highest (1.20) at +1.00 eV. It stays above half of that from +0.83 to +1.43 eV. Within 1.5 eV of the Fermi level it is lowest (0.25) at −0.65 eV."]}, "run_times": {"this_property": ["Our DFT code, r²SCAN single point with density of states (12 atoms, 225 k-points, 1,280-point k-mesh for the density of states, spin-polarised): 2.5 min on 16 vCPUs (AMD EPYC)."]}}